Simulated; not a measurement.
{"formula": "TiO(SO4)", "space_group": "C2/c", "property": "infrared spectrum", "method": {"name": "r²SCAN, from the harmonic vibrations at Γ and the Born charges", "program": "dft", "known_error": "In our tests of r²SCAN on 200 measured infrared and Raman lines of 41 crystals, half of the frequencies were within 1.6% and nine in ten within 7%, soft ones worst, but no intensity was compared with a measurement."}, "notes": ["By symmetry, the optical modes are 19Ag + 20Bg, seen in Raman spectra alone; and 21Au + 21Bu, seen in infrared spectra alone.", "Only a few kinds of bond are examined in naming a mode's motion, so it may also stretch others.", "The lines are at their harmonic, transverse frequencies, and a negative one is imaginary. Stability away from Γ wasn't calculated. Intensities are areas, averaged over directions and for a mole of the formula as it's written. A relative one has the largest as 100, and is null where symmetry forbids the line. Brackets give the direction of the field that is absorbed. Only the main shares of the kinetic energy are given.", "The remaining notes are on the crystal's structure and ground state.", "In a wide-gap oxide of Ti, V, Nb, Ta, Mo or W, the gap in r²SCAN is typically 0 to 15% below the measured edge of absorption, by our tests."], "caution": "Some of these results are doubtful; see the notes after them.", "structure": {"cell": {"a": 5.145, "b": 13.783, "c": 9.489, "beta": 89.94}, "sites": [["Ti", "4c", 0.25, 0.25, 0], ["Ti", "4e", 0, 0.0887, 0.25], ["S", "8f", 0.2499, 0.3919, 0.4331], ["O", "8f", 0.0092, 0.3481, 0.0851], ["O", "8f", 0.0515, 0.1851, 0.5912], ["O", "8f", 0.201, 0.1709, 0.1566], ["O", "8f", 0.2219, 0.0313, 0.6698], ["O", "8f", 0.2268, 0.0699, 0.4216]], "relaxed_in": "r²SCAN", "starting_structure": "a calculated one from the Materials Project"}, "values": {"infrared_active_lines": 42, "strongest_line_cm-1": null, "its_intensity_km_per_mol": null, "total_intensity_km_per_mol": 11739, "highest_polar_longitudinal_frequency_cm-1": 1326, "lines": [{"frequency_cm-1": -39, "symmetry": "Bu (⊥ b)", "relative_intensity": 100, "raman_active": false, "kinetic_energy": "Ti 78%, O 19%", "motion": "stretches Ti–O"}, {"frequency_cm-1": 78, "symmetry": "Bg", "relative_intensity": null, "raman_active": true, "kinetic_energy": "O 78%"}, {"frequency_cm-1": 85, "symmetry": "Bu (⊥ b)", "relative_intensity": 0, "raman_active": false, "kinetic_energy": "O 63%, Ti 19%, S 18%"}, {"frequency_cm-1": 85, "symmetry": "Au (∥ b)", "relative_intensity": 0, "raman_active": false, "kinetic_energy": "O 47%, Ti 31%, S 21%", "motion": "shifts SO₄ groups"}, {"frequency_cm-1": 99, "symmetry": "Ag", "relative_intensity": null, "raman_active": true, "kinetic_energy": "O 88%", "motion": "turns SO₄ groups"}, {"frequency_cm-1": 114, "symmetry": "Bg", "relative_intensity": null, "raman_active": true, "kinetic_energy": "O 94%", "motion": "turns SO₄ groups"}, {"frequency_cm-1": 115, "symmetry": "Bg", "relative_intensity": null, "raman_active": true, "kinetic_energy": "O 77%, S 19%", "motion": "shifts SO₄ groups"}, {"frequency_cm-1": 139, "symmetry": "Au (∥ b)", "relative_intensity": 0, "raman_active": false, "kinetic_energy": "O 72%, Ti 25%"}, {"frequency_cm-1": 143, "symmetry": "Ag", "relative_intensity": null, "raman_active": true, "kinetic_energy": "O 80%"}, {"frequency_cm-1": 149, "symmetry": "Ag", "relative_intensity": null, "raman_active": true, "kinetic_energy": "O 87%"}, {"frequency_cm-1": 150, "symmetry": "Bu (⊥ b)", "relative_intensity": 9, "raman_active": false, "kinetic_energy": "O 89%", "motion": "turns SO₄ groups"}, {"frequency_cm-1": 167, "symmetry": "Bg", "relative_intensity": null, "raman_active": true, "kinetic_energy": "O 52%, Ti 41%"}, {"frequency_cm-1": 176, "symmetry": "Bu (⊥ b)", "relative_intensity": 13, "raman_active": false, "kinetic_energy": "O 82%"}, {"frequency_cm-1": 186, "symmetry": "Au (∥ b)", "relative_intensity": 2, "raman_active": false, "kinetic_energy": "O 72%"}, {"frequency_cm-1": 211, "symmetry": "Bu (⊥ b)", "relative_intensity": 13, "raman_active": false, "kinetic_energy": "O 53%, Ti 46%"}, {"frequency_cm-1": 215, "symmetry": "Au (∥ b)", "relative_intensity": 5, "raman_active": false, "kinetic_energy": "O 64%, Ti 26%"}, {"frequency_cm-1": 216, "symmetry": "Bg", "relative_intensity": null, "raman_active": true, "kinetic_energy": "O 73%, S 16%"}, {"frequency_cm-1": 216, "symmetry": "Ag", "relative_intensity": null, "raman_active": true, "kinetic_energy": "O 63%, Ti 27%"}, {"frequency_cm-1": 218, "symmetry": "Au (∥ b)", "relative_intensity": 10, "raman_active": false, "kinetic_energy": "O 57%, Ti 37%"}, {"frequency_cm-1": 233, "symmetry": "Bg", "relative_intensity": null, "raman_active": true, "kinetic_energy": "O 85%", "motion": "turns SO₄ groups"}, {"frequency_cm-1": 236, "symmetry": "Bu (⊥ b)", "relative_intensity": 27, "raman_active": false, "kinetic_energy": "Ti 51%, O 48%"}, {"frequency_cm-1": 250, "symmetry": "Au (∥ b)", "relative_intensity": 0, "raman_active": false, "kinetic_energy": "O 69%, Ti 24%"}, {"frequency_cm-1": 251, "symmetry": "Bu (⊥ b)", "relative_intensity": 11, "raman_active": false, "kinetic_energy": "O 66%, Ti 29%"}, {"frequency_cm-1": 256, "symmetry": "Au (∥ b)", "relative_intensity": 0, "raman_active": false, "kinetic_energy": "O 73%, Ti 25%"}, {"frequency_cm-1": 256, "symmetry": "Bu (⊥ b)", "relative_intensity": 0, "raman_active": false, "kinetic_energy": "O 84%"}, {"frequency_cm-1": 259, "symmetry": "Ag", "relative_intensity": null, "raman_active": true, "kinetic_energy": "O 83%, S 17%"}, {"frequency_cm-1": 278, "symmetry": "Ag", "relative_intensity": null, "raman_active": true, "kinetic_energy": "O 74%, S 16%"}, {"frequency_cm-1": 285, "symmetry": "Bg", "relative_intensity": null, "raman_active": true, "kinetic_energy": "O 78%"}, {"frequency_cm-1": 288, "symmetry": "Bu (⊥ b)", "relative_intensity": 16, "raman_active": false, "kinetic_energy": "O 75%, Ti 22%"}, {"frequency_cm-1": 293, "symmetry": "Au (∥ b)", "relative_intensity": 2, "raman_active": false, "kinetic_energy": "O 80%, Ti 19%"}, {"frequency_cm-1": 298, "symmetry": "Ag", "relative_intensity": null, "raman_active": true, "kinetic_energy": "O 81%", "motion": "shifts SO₄ groups"}, {"frequency_cm-1": 305, "symmetry": "Bg", "relative_intensity": null, "raman_active": true, "kinetic_energy": "O 90%"}, {"frequency_cm-1": 328, "symmetry": "Au (∥ b)", "relative_intensity": 7, "raman_active": false, "kinetic_energy": "O 90%"}, {"frequency_cm-1": 340, "symmetry": "Bg", "relative_intensity": null, "raman_active": true, "kinetic_energy": "Ti 57%, O 38%"}, {"frequency_cm-1": 342, "symmetry": "Au (∥ b)", "relative_intensity": 22, "raman_active": false, "kinetic_energy": "Ti 57%, O 33%"}, {"frequency_cm-1": 349, "symmetry": "Ag", "relative_intensity": null, "raman_active": true, "kinetic_energy": "O 98%"}, {"frequency_cm-1": 359, "symmetry": "Bu (⊥ b)", "relative_intensity": 60, "raman_active": false, "kinetic_energy": "O 82%, Ti 15%", "motion": "stretches Ti–O"}, {"frequency_cm-1": 371, "symmetry": "Bu (⊥ b)", "relative_intensity": 8, "raman_active": false, "kinetic_energy": "Ti 67%, O 30%", "motion": "stretches Ti–O"}, {"frequency_cm-1": 418, "symmetry": "Bg", "relative_intensity": null, "raman_active": true, "kinetic_energy": "O 81%, Ti 17%"}, {"frequency_cm-1": 420, "symmetry": "Ag", "relative_intensity": null, "raman_active": true, "kinetic_energy": "O 64%, Ti 35%"}, {"frequency_cm-1": 421, "symmetry": "Bu (⊥ b)", "relative_intensity": 12, "raman_active": false, "kinetic_energy": "O 95%", "motion": "bends SO₄ groups"}, {"frequency_cm-1": 421, "symmetry": "Au (∥ b)", "relative_intensity": 0, "raman_active": false, "kinetic_energy": "O 97%", "motion": "bends SO₄ groups"}, {"frequency_cm-1": 424, "symmetry": "Bg", "relative_intensity": null, "raman_active": true, "kinetic_energy": "O 84%", "motion": "bends SO₄ groups"}, {"frequency_cm-1": 432, "symmetry": "Ag", "relative_intensity": null, "raman_active": true, "kinetic_energy": "O 95%", "motion": "bends SO₄ groups"}, {"frequency_cm-1": 484, "symmetry": "Bg", "relative_intensity": null, "raman_active": true, "kinetic_energy": "O 97%", "motion": "bends SO₄ groups"}, {"frequency_cm-1": 488, "symmetry": "Bu (⊥ b)", "relative_intensity": 8, "raman_active": false, "kinetic_energy": "O 98%", "motion": "bends SO₄ groups"}, {"frequency_cm-1": 491, "symmetry": "Ag", "relative_intensity": null, "raman_active": true, "kinetic_energy": "O 100%", "motion": "bends SO₄ groups"}, {"frequency_cm-1": 491, "symmetry": "Au (∥ b)", "relative_intensity": 4, "raman_active": false, "kinetic_energy": "O 98%", "motion": "bends SO₄ groups"}, {"frequency_cm-1": 554, "symmetry": "Au (∥ b)", "relative_intensity": 2, "raman_active": false, "kinetic_energy": "Ti 70%, O 28%"}, {"frequency_cm-1": 561, "symmetry": "Bu (⊥ b)", "relative_intensity": 14, "raman_active": false, "kinetic_energy": "O 60%, S 23%, Ti 18%", "motion": "bends SO₄ groups"}, {"frequency_cm-1": 578, "symmetry": "Au (∥ b)", "relative_intensity": 0, "raman_active": false, "kinetic_energy": "O 63%, S 29%", "motion": "bends SO₄ groups"}, {"frequency_cm-1": 584, "symmetry": "Bg", "relative_intensity": null, "raman_active": true, "kinetic_energy": "O 70%, S 29%", "motion": "bends SO₄ groups"}, {"frequency_cm-1": 591, "symmetry": "Ag", "relative_intensity": null, "raman_active": true, "kinetic_energy": "O 71%, S 28%", "motion": "bends SO₄ groups"}, {"frequency_cm-1": 592, "symmetry": "Bu (⊥ b)", "relative_intensity": 19, "raman_active": false, "kinetic_energy": "O 50%, Ti 39%"}, {"frequency_cm-1": 622, "symmetry": "Bg", "relative_intensity": null, "raman_active": true, "kinetic_energy": "O 73%, S 25%", "motion": "bends SO₄ groups"}, {"frequency_cm-1": 633, "symmetry": "Bu (⊥ b)", "relative_intensity": 0, "raman_active": false, "kinetic_energy": "O 68%, S 23%", "motion": "bends SO₄ groups"}, {"frequency_cm-1": 634, "symmetry": "Ag", "relative_intensity": null, "raman_active": true, "kinetic_energy": "O 77%, S 23%", "motion": "bends SO₄ groups"}, {"frequency_cm-1": 641, "symmetry": "Au (∥ b)", "relative_intensity": 2, "raman_active": false, "kinetic_energy": "O 72%, S 23%", "motion": "bends SO₄ groups"}, {"frequency_cm-1": 644, "symmetry": "Bg", "relative_intensity": null, "raman_active": true, "kinetic_energy": "O 73%, S 24%", "motion": "bends SO₄ groups"}, {"frequency_cm-1": 646, "symmetry": "Bu (⊥ b)", "relative_intensity": 0, "raman_active": false, "kinetic_energy": "O 70%, S 24%", "motion": "bends SO₄ groups"}, {"frequency_cm-1": 649, "symmetry": "Ag", "relative_intensity": null, "raman_active": true, "kinetic_energy": "O 73%, S 26%", "motion": "bends SO₄ groups"}, {"frequency_cm-1": 656, "symmetry": "Au (∥ b)", "relative_intensity": 0, "raman_active": false, "kinetic_energy": "O 74%, S 21%", "motion": "bends SO₄ groups"}, {"frequency_cm-1": 745, "symmetry": "Au (∥ b)", "relative_intensity": 51, "raman_active": false, "kinetic_energy": "O 89%", "motion": "stretches Ti–O"}, {"frequency_cm-1": 826, "symmetry": "Bg", "relative_intensity": null, "raman_active": true, "kinetic_energy": "O 77%, Ti 17%", "motion": "stretches Ti–O"}, {"frequency_cm-1": 832, "symmetry": "Ag", "relative_intensity": null, "raman_active": true, "kinetic_energy": "O 87%", "motion": "stretches Ti–O"}, {"frequency_cm-1": 998, "symmetry": "Bu (⊥ b)", "relative_intensity": 53, "raman_active": false, "kinetic_energy": "O 63%, S 35%", "motion": "stretches S–O antisymmetrically"}, {"frequency_cm-1": 1005, "symmetry": "Au (∥ b)", "relative_intensity": 23, "raman_active": false, "kinetic_energy": "O 65%, S 33%", "motion": "stretches S–O antisymmetrically"}, {"frequency_cm-1": 1016, "symmetry": "Bg", "relative_intensity": null, "raman_active": true, "kinetic_energy": "O 68%, S 32%", "motion": "stretches S–O antisymmetrically"}, {"frequency_cm-1": 1025, "symmetry": "Ag", "relative_intensity": null, "raman_active": true, "kinetic_energy": "O 65%, S 35%", "motion": "stretches S–O antisymmetrically"}, {"frequency_cm-1": 1043, "symmetry": "Bg", "relative_intensity": null, "raman_active": true, "kinetic_energy": "O 77%, S 23%", "motion": "stretches S–O"}, {"frequency_cm-1": 1046, "symmetry": "Bu (⊥ b)", "relative_intensity": 39, "raman_active": false, "kinetic_energy": "O 77%, S 22%", "motion": "stretches S–O"}, {"frequency_cm-1": 1067, "symmetry": "Ag", "relative_intensity": null, "raman_active": true, "kinetic_energy": "O 85%", "motion": "stretches S–O"}, {"frequency_cm-1": 1071, "symmetry": "Au (∥ b)", "relative_intensity": 4, "raman_active": false, "kinetic_energy": "O 82%, S 17%", "motion": "stretches S–O"}, {"frequency_cm-1": 1074, "symmetry": "Bu (⊥ b)", "relative_intensity": 54, "raman_active": false, "kinetic_energy": "O 68%, S 31%", "motion": "stretches S–O antisymmetrically"}, {"frequency_cm-1": 1099, "symmetry": "Au (∥ b)", "relative_intensity": 42, "raman_active": false, "kinetic_energy": "O 64%, S 34%", "motion": "stretches S–O antisymmetrically"}, {"frequency_cm-1": 1117, "symmetry": "Bg", "relative_intensity": null, "raman_active": true, "kinetic_energy": "O 74%, S 25%", "motion": "stretches S–O"}, {"frequency_cm-1": 1127, "symmetry": "Ag", "relative_intensity": null, "raman_active": true, "kinetic_energy": "O 69%, S 31%", "motion": "stretches S–O antisymmetrically"}, {"frequency_cm-1": 1189, "symmetry": "Bu (⊥ b)", "relative_intensity": 36, "raman_active": false, "kinetic_energy": "O 60%, S 39%", "motion": "stretches S–O antisymmetrically"}, {"frequency_cm-1": 1208, "symmetry": "Bg", "relative_intensity": null, "raman_active": true, "kinetic_energy": "O 60%, S 40%", "motion": "stretches S–O antisymmetrically"}, {"frequency_cm-1": 1236, "symmetry": "Ag", "relative_intensity": null, "raman_active": true, "kinetic_energy": "O 60%, S 39%", "motion": "stretches S–O antisymmetrically"}, {"frequency_cm-1": 1282, "symmetry": "Au (∥ b)", "relative_intensity": 20, "raman_active": false, "kinetic_energy": "O 60%, S 39%", "motion": "stretches S–O antisymmetrically"}]}, "ground_state": {"method": "r²SCAN", "program": "dft", "energy_above_hull_meV_per_atom": 0, "magnetic_order": "none"}, "notes_on_the_results": {"notes": ["The mode at 39i cm⁻¹ would give the strongest line if its frequency were real.", "The Born charges, as means over directions and each element's atoms, are 6.06 for Ti, 4.71 for S and −2.15 for O. A line's dipole needn't follow from the mean Born charges, since their principal values run from 3.70 to 9.13 for Ti and from −6.87 to −0.79 for O."]}, "run_times": {"this_property": ["r²SCAN DFPT Γ-point phonons, permittivity and Born charges with their ground state (28 atoms, 45 k-points, further k-points of its own for the field's response): 1.8 min on 16 vCPUs (AMD EPYC)."]}}